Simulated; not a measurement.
{"formula": "EuTl3", "space_group": "Pm-3m", "property": "magnetic ordering temperature, exchange couplings and magnons", "method": {"name": "r²SCAN+U (U = 5.4 eV on Eu) linear response, with a classical Monte Carlo", "program": "The DFT code and UppASD 6.0.2"}, "notes": ["The spins are turned slightly, with all the electrons free to relax, and the energy is mapped on E = −Σ J e·e over pairs of unit vectors, so a positive J favours parallel spins.", "The Curie–Weiss temperature is much rougher than an ordering temperature, and can have the wrong sign where couplings compete.", "A coupling's neighbours are the number of such pairs that an atom of its first site has, on average.", "The values leave out spin–orbit coupling.", "The remaining notes are on the crystal's structure and ground state.", "r²SCAN puts Eu's filled 4f levels too high, which narrows the gap of a compound of divalent Eu or closes it, and its volume can be 5% too small.", "r²SCAN can choose the wrong magnetic order in a metal."], "caution": "Some of these results are doubtful; see the notes after them.", "structure": {"cell": {"a": 4.851}, "sites": [["Eu", "1a", 0, 0, 0], ["Tl", "3c", 0, 0.5, 0.5]], "relaxed_in": "r²SCAN", "starting_structure": "a calculated one from the Materials Project"}, "values": {"neel_temperature_K": 28, "mean_field_temperature_K": 39, "curie_weiss_temperature_K": -30, "model_keeps_the_order": true, "magnon_bandwidth_meV": 3.3, "mean_spins_with_what_they_induce_μB": {"Eu": 7.26}, "chief_couplings": [{"pair": "Eu–Eu", "distance_Å": 4.85, "neighbours": 6, "spins": "opposed", "J_meV": -1.52}, {"pair": "Eu–Eu", "distance_Å": 6.86, "neighbours": 12, "spins": "parallel", "J_meV": 0.13}, {"pair": "Eu–Eu", "distance_Å": 8.4, "neighbours": 8, "spins": "opposed", "J_meV": 0.53}, {"pair": "Eu–Eu", "distance_Å": 9.7, "neighbours": 6, "spins": "parallel", "J_meV": 0.27}, {"pair": "Eu–Eu", "distance_Å": 10.85, "neighbours": 24, "spins": "opposed", "J_meV": -0.14}, {"pair": "Eu–Eu", "distance_Å": 11.88, "neighbours": 24, "spins": "parallel", "J_meV": -0.04}]}, "measured": ["Measured on EuTl3 (phase not stated): Néel temperature 6.5 K (in 6.5 kOe field, magnetic measurements)."], "ground_state": {"method": "r²SCAN", "program": "dft", "energy_above_hull_meV_per_atom": 0, "magnetic_order": "antiferromagnetic"}, "notes_on_the_results": {"notes": ["Europium's couplings are weak, so they can be sensitive to the PAW data, to the U, and to the orbitals on which that acts, which here are orthogonalised pseudo-atomic ones.", "In this calculation it is a metal.", "All of one atom's couplings add up to: Eu +10.1 meV. In such a sum each counts as positive where it favours this order. The model fades them out between 12 and 24 Å, and each sum is of the faded ones, though the chief couplings are given whole. In the model, parallel spins lie 9.0 meV per spin above this order, with the structure held.", "In the model this order is stable against every small turn, so no spiral, canting or other order lies lower.", "Couplings that oppose this order cancel 41% of those that favour it. The Monte Carlo's figure is sensitive to errors in that share.", "The magnons are from linear spin-wave theory without anisotropy, and long waves travel at 1.5 km/s. But the long waves depend too much on distant couplings for that to be given as a value. The higher magnons would be broadened by the electrons' spin flips.", "The response is on a k-mesh of 343 points, with a smearing of 0.1 eV.", "A metal's distant couplings converge slowly. In our test on 142 metals of up to 16 atoms, by the force theorem, a k-mesh 1.5 times as fine, with the couplings faded out by 36 Å, changed the mean-field temperature by a median 1%. It changed those stiffnesses and magnon speeds that we would give as values by a median 3%, and one in ten by over 14%, and it reversed the order's stability against small turns in 9 of the metals."]}, "run_times": {"this_property": ["r²SCAN+U single point (8 atoms, 4×4×4 k-mesh, spin-polarised, light settings): 9 s on 4 vCPUs (AMD EPYC).", "r²SCAN+U single point with exchange couplings (8 atoms, 7×7×7 k-mesh, spin-polarised): 9.2 min on 8 vCPUs (Intel Xeon).", "UppASD, classical Heisenberg Monte Carlo temperature scan with the model's ground state and spin waves (2 spins and 484 couplings per cell, supercells of some thousands of spins): 6.3 min on 2 vCPUs (Intel Xeon).", "Together these used 87 vCPU-minutes."]}}